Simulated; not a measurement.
{"formula": "LaC2", "space_group": "I4/mmm", "property": "relaxed structure and ground state", "method": {"name": "PBE", "program": "dft", "in_general": "The crystal is relaxed with density functional theory in a plane-wave PAW code, using PBE, a GGA functional, with spin. DFT starts from a learned potential's guess (PET-MAD or PET-OMat) where that lies near the starting structure, and from the starting structure too where the guess goes far. A few collinear magnetic orders are tried wherever a moment survives, and the relaxation keeps the starting symmetry unless such an order lowers it. All this is at 0 K, for perfectly ordered crystals, without zero-point energy, spin–orbit coupling, a Hubbard U or long-range dispersion forces."}, "structure": {"cell": {"a": 3.951, "c": 6.576}, "sites": [["La", "2a", 0, 0, 0], ["C", "4e", 0, 0, 0.4016]], "relaxed_in": "PBE", "starting_structure": "a measured one from the Crystallography Open Database", "before_relaxation": {"space_group": "I4/mmm", "cell": {"a": 3.934, "c": 6.572}, "sites": [["La", "2a", 0, 0, 0], ["C", "4e", 0, 0, 0.403]]}}, "values": {"volume_Å3_per_atom": 17.11, "density_g_per_cm3": 5.27, "formation_energy_eV_per_atom": -0.161, "band_gap_eV": 0.0, "magnetic_order": "none"}, "measured": ["Measured at an unlisted temperature: a = 3.934 Å and c = 6.572 Å (Atoji et al., Journal of the American Chemical Society 80, 1804, 1958; COD 4124622). The relaxed volume is 0.9% larger. In the measured cell, the relaxed fractional coordinates put every atom within 0.01 Å of its measured place."], "notes_on_the_results": {"notes": ["Relaxed LaC₂: space group I4/mmm, 3 atoms in the primitive cell, 17.11 Å³ per atom, 5.27 g/cm³", "Neighbours: La has 10 C (2 at 2.64 and 8 at 2.87 Å) and 4 La at 3.95 Å. C has 1 C at 1.29 Å and 5 La (1 at 2.64 and 4 at 2.87 Å).", "Formation energy: −0.161 eV per atom, from double hcp La (space group P6_3/mmc) and graphite (space group P6_3/mmc).", "Magnetism: no moments. No lower state came from starting with parallel spins.", "Band gap (PBE): none, so it is a metal. The density of states at the Fermi level, averaged over about 0.1 eV, is 0.35 per eV per atom."]}, "run_times": {"this_calculation": ["PBE single point, 4 runs (3 atoms): from 2 s (200 k-points, spin-polarised) to 4 s (600 k-points, spin-polarised, light settings) on 4 vCPUs, summing to 13 s.", "PBE relaxation, 2 runs (3 atoms): 6 s (800 k-points, 6 steps) and 13 s (4,000 k-points, 5 steps) on 4 vCPUs (Intel Xeon).", "PBE single point with band energies (3 atoms, 800 k-points, bands at 349 k-points): 12 s on 4 vCPUs (Intel Xeon).", "Together these used 2.9 vCPU-minutes."]}}